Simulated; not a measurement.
{"formula": "CrCl2", "space_group": "Pnnm", "property": "relaxed structure and ground state", "method": {"name": "AM05", "program": "VASP 6.6.1", "in_general": "The crystal is relaxed with density functional theory in VASP, a plane-wave PAW code, using AM05, a GGA functional, with spin. DFT starts from a learned potential's guess (PET-MAD or PET-OMat) where that lies near the starting structure, and from the starting structure too where the guess goes far. A few collinear magnetic orders are tried wherever a moment survives, and the relaxation keeps the starting symmetry unless such an order lowers it. All this is at 0 K, for perfectly ordered crystals, without zero-point energy, spin–orbit coupling, a Hubbard U or long-range dispersion forces. VASP gives the energies, forces and stresses, and our own optimiser moves the atoms and the cell, with the stress corrected for the finite cutoff."}, "caution": "Some of these results are doubtful; see the notes after them.", "structure": {"cell": {"a": 6.399, "b": 6.83, "c": 3.352}, "sites": [["Cr", "2a", 0, 0, 0], ["Cl", "4g", 0.3034, 0.3489, 0]], "relaxed_in": "AM05", "starting_structure": "a measured one from the Crystallography Open Database", "before_relaxation": {"space_group": "Pnnm", "cell": {"a": 5.957, "b": 6.621, "c": 3.48}, "sites": [["Cr", "2a", 0, 0, 0], ["Cl", "4g", 0.27, 0.359, 0]]}}, "values": {"volume_Å3_per_atom": 24.42, "density_g_per_cm3": 2.79, "band_gap_eV": 1.16, "least_direct_gap_eV": 1.16, "magnetic_order": "antiferromagnetic", "net_spin_moment_μB_per_formula_unit": 0.0, "largest_atomic_spin_moment_μB": 3.26}, "measured": ["Measured at an unlisted temperature: a = 5.957 Å, b = 6.621 Å and c = 3.480 Å (Tracy et al., Acta Crystallographica 14, 927, 1961; COD 2310476). The relaxed volume is 6.7% larger. In the measured cell, the relaxed fractional coordinates put every atom within 0.21 Å of its measured place."], "notes_on_the_results": {"notes": ["Relaxed CrCl₂: space group Pnnm, 6 atoms in the primitive cell, 24.42 Å³ per atom, 2.79 g/cm³", "Neighbours: Cr has 6 Cl (4 at 2.34 and 2 at 3.07 Å). Cl has 3 Cr (2 at 2.34 and 1 at 3.07 Å, the nearest two 92° apart). The shortest Cr–Cr distance is 3.35 Å.", "The strongest bonds, judged by their lengths, form chains, and the shortest contact between those is Cr–Cl at 3.07 Å.", "Elemental Cl couldn't be calculated in AM05, so there is no formation energy.", "Magnetism: antiferromagnetic, with no net moment. Spins are opposed in all of the Cr–Cr pairs at 3.35 Å. The spins form (001) layers 1.7 Å apart, two up and two down. The moments within atomic spheres, whose radii are about 0.4 of each atom's shortest bond and so grow with it, are Cr ±3.26 μB.", "This is the lowest state found from 26 collinear starts. On one structure close to the final one, rougher runs with fewer k-points give the states these energies in meV per Cr, by the share of Cr–Cr pairs that are opposed: all at 3.35 Å, half at 4.97 Å, all at 6.40 Å, all at 6.83 Å and half at 6.87 Å, −41; this order (all at 3.35 Å, half at 4.97 Å, none at 6.40 Å, none at 6.83 Å and half at 6.87 Å), −40; all at 3.35 Å, half at 4.97 Å, all at 6.40 Å, none at 6.83 Å and half at 6.87 Å, −39; parallel, 0. With each relaxed and with the full k-points, this state lies 28 meV per Cr below parallel spins. The order that is lowest in the list ends 0.7 meV per Cr above this one. The list leaves out further states, from +2.7 up.", "This order shifts atoms by up to 0.05 Å, which is averaged out in the structure above.", "Band gap (AM05): 1.16 eV, direct. That is in the zone of the magnetic cell, which is twice as large as the crystal's primitive cell and folds its bands."]}, "run_times": {"this_calculation": ["VASP, AM05 single point, 37 runs (spin-polarised): from 25 s (6 atoms, 72 k-points, light settings) to 27 min (12 atoms, 36 k-points, light settings) on 16 vCPUs, summing to 94 min.", "VASP, AM05 single point, 5 runs (24 atoms, spin-polarised, light settings): from 98 s (15 k-points) to 3.3 min (20 k-points) on 32 vCPUs, summing to 12 min.", "The learned potential PET-OMat, finite-difference Hessian to precondition DFT's relaxation, 13 runs: from 6 s to 13 s (both of those: 12 atoms) on 4 vCPUs, summing to 2.0 min.", "VASP, AM05 relaxation, 13 runs (spin-polarised): from 1.7 min (6 atoms, 72 k-points, 3 steps) to 52 min (12 atoms, 96 k-points, 3 steps) on 16 vCPUs, summing to 2.4 h.", "VASP, AM05 single point with band energies (12 atoms, 96 k-points, bands at 103 k-points, spin-polarised): 5.3 min on 16 vCPUs (Intel Xeon).", "Together these used 72 vCPU-hours."]}}